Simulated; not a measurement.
{"step": "Al(N(CH3)2)Cl2* → AlCl2* + N(CH3)2*", "face": "η₂-CuAl(001)", "about": "Part of a network of reactions for the thermal atomic layer deposition of CuAl on itself. The slab was cut from the crystal at rev-vdW-DF2's lattice (a = 12.064, b = 4.085, c = 6.914 Å), and is 11.3 Å thick, with its lowest 70% of atoms held and Al and Cu outermost. That cell is monoclinic, with β = 124.9°. In rev-vdW-DF2 it had the lowest surface energy of 43 endings of 6 low-index faces that aren't polar, each in its smallest cell, at chemical potentials midway between those of the film's equilibria with its two neighbouring solids. In rev-vdW-DF2's tests of this slab with Cl, CO and an adatom, a finer k-mesh than the energies' moved an energy of adsorption by up to 0.02 eV (1.6%), a wider cell (where the site was the same) by 0.01 eV (1.1%), and more held layers by 0.05 eV (3.6%), where the percentages are of those energies' mean size. The film is taken to be this form of the crystal, though it may grow in another, or be amorphous.", "method": "Plane-wave PAW DFT in our DFT code. rev-vdW-DF2 made the structures and vibrations, from starts that learned potentials proposed, and r²SCAN+rVV10, optB88-vdW and RPBE are single points on those structures. optB88-vdW is close kin to rev-vdW-DF2, so their agreement shows little, and RPBE has no dispersion, so it binds large fragments too weakly. A star marks what is adsorbed. Each fragment is alone in its cell on a clean face, where a film that grows is crowded and rough. Energies are electronic, with no zero-point energy unless they say so. The slab is Al60Cu55, with its lowest 80 atoms held, in a cell of 1.23 nm² by 27.5 Å, with a dipole correction. Its k-mesh is 2×2 shifted for structures and 3×3 shifted for energies, which are extrapolated from a Gaussian smearing of 0.2 eV. Each energy had a search for lower electronic states. rev-vdW-DF2's also tested for a magnet, and the other methods have spin only where it found one. Wavenumbers are with the slab held still, so by the reduced mass the stretch of a bond to one of its atoms is too low, by up to about half where that atom is much the lighter. Reactants and products are each at their lowest found, and apart, from runs that aren't among those timed here. Free molecules and solids were relaxed in rev-vdW-DF2 too, in cells and meshes of their own, and each method has one cutoff for them and the slab. Atoms count as bonded within 1.22 times the sum of their covalent radii plus 0.1 Å, and hollows of different stacking aren't told apart.", "search": "The learned potential PET-MAD began 18 scans and 40 guesses with the bonds half made, and refined the lowest, which it also tried at 24 other places. Another learned potential climbed from 32 copies of the lowest tops. DFT tried 3 of the lowest paths, and a lower one may exist. Moves between sites and conformers are taken to be faster than the step. One calculator jumped between all these structures, which is the likely cause of any warning on its trajectory's energy.", "known_errors": ["Against 15 barriers of small molecules on Ru, Rh, Ir and NiAl, derived from measurements (three are those of functionals that match molecular beams, one of them RPBE), the mean absolute error was 0.41 eV (46% of the mean size) in rev-vdW-DF2, 0.50 (55%) in r²SCAN+rVV10, 0.35 (39%) in optB88-vdW and 0.16 (18%) in RPBE. On average rev-vdW-DF2 put the 7 from the gas 0.56 eV (77%) too low, the 5 splittings on the surface 0.29 eV (31%) too low and the 3 recombinations 0.28 eV (22%) too high. In rev-vdW-DF2, 29 differences between them of over 0.2 eV (0.87 on average) were 58% off, and 86% had the right sign. So rev-vdW-DF2 missed our pass mark (0.2 eV and 25%, with differences under 50% off and 85% right in sign). RPBE met it. Trends between faces are barely tested. No measured case had a halogen, a precursor or a large ligand, or was on Mo or a silicide.", "In all 26 whole reactions that were checked against tabulated enthalpies (of metal halides, carbonyls and RuO₄), all four methods put the way from the gaseous precursor to the film too far uphill, by a mean 1.6 to 1.9 eV a molecule (47% to 57% of the mean size). Their spread doesn't show this error, and how it's shared among the steps is unknown.", "A random 162 steps were searched again on PET-MAD alone, about three times as hard and from another seed. In rev-vdW-DF2 its top was over 0.1 eV lower (about 14% of a typical barrier) in 24, and that much higher in 11. Only 10 of the lower ones were converged saddles that lead to the products, and those were at most 0.5 eV lower.", "As a test of the program alone, VASP made r²SCAN+rVV10 single points on the same structures for 1099 steps of smaller fragments without spin. Its barriers differed from our DFT code's by a mean 0.004 eV (0.6% of their mean size), and by at most 0.03."], "outcome": "The top is a saddle that was converged on DFT's forces, with a negative curvature along its mode. DFT relaxations from its two sides gave the structures before and after it. Those could stop at 0.05 eV/Å, so either may be a shelf and no true minimum.", "top_above_the_reactants_eV": {"rev-vdW-DF2": 1.22, "r²SCAN+rVV10": 1.4, "optB88-vdW": 1.24, "RPBE": 1.22, "range": "0.18 eV, 14% of their mean size (0.18 eV without RPBE)"}, "top_above_the_free_molecule_eV": {"rev-vdW-DF2": -1.43, "r²SCAN+rVV10": -1.47, "optB88-vdW": -1.5, "RPBE": -0.28, "range": "1.22 eV, 104% of their mean size (0.07 eV without RPBE)", "signs": "agree"}, "reaction_energy_eV": {"rev-vdW-DF2": 0.62, "r²SCAN+rVV10": 0.84, "optB88-vdW": 0.62, "RPBE": 0.71, "range": "0.22 eV, 32% of their mean size (0.22 eV without RPBE)", "signs": "agree"}, "rates": {"about": "By transition-state theory, at kT/h over the highest in free energy of the top and the two sides, with no tunnelling, diffusion or count of equivalent paths. Where two fragments meet, a constant is per site, and is to be multiplied by both coverages. The adsorbate's atoms vibrate harmonically on a rigid slab, with imaginary modes and those under 50 cm⁻¹ raised to that, which understates the entropy of what is loosely bound.", "°C": [200, 300, 400], "forward": {"rev-vdW-DF2_zero_point_change_to_the_top_eV": -0.09, "rev-vdW-DF2_prefactor_over_the_top_at_300_°C_per_s": "4.5e+13", "log10_rate_constant_per_s": {"rev-vdW-DF2": [1.6, 3.7, 5.3], "r²SCAN+rVV10": [-0.3, 2.2, 3.9], "optB88-vdW": [1.4, 3.6, 5.1], "RPBE": [1.6, 3.8, 5.3], "range": [1.9, 1.6, 1.4], "range_without_RPBE": [1.9, 1.5, 1.4]}}, "backward": {"rev-vdW-DF2_zero_point_change_to_the_top_eV": -0.05, "rev-vdW-DF2_prefactor_over_the_top_at_300_°C_per_s": "3.5e+13", "log10_rate_constant_per_s": {"rev-vdW-DF2": [7.7, 8.8, 9.5], "r²SCAN+rVV10": [8.1, 9.1, 9.8], "optB88-vdW": [7.5, 8.6, 9.4], "RPBE": [8.6, 9.5, 10.1], "range": [1.1, 0.9, 0.7], "range_without_RPBE": [0.6, 0.5, 0.4]}}, "from_the_gas": {"about": "Of an ideal gas that is trapped at every collision, and then either leaves or takes this step, on 15 sites a nm².", "collisions_per_site_and_s_at_10_Pa": [6800.0, 6200.0, 5700.0], "log10_chance_per_collision": {"rev-vdW-DF2": [0.0, 0.0, 0.0], "r²SCAN+rVV10": [0.0, 0.0, 0.0], "optB88-vdW": [0.0, 0.0, 0.0], "RPBE": [-1.6, -2.0, -2.3], "range": [1.6, 2.0, 2.3], "range_without_RPBE": [0.0, 0.0, 0.0]}}}, "in_rev-vdW-DF2": {"apart": {"Al(N(CH3)2)Cl2*": "Al to 2 Al and 1 Cu; N to 1 Al; Cl to 1 Al", "AlCl2*": "Al to 3 Al and 2 Cu; Cl to 1 Al (×2)", "N(CH3)2*": "N to 2 Al"}, "along_the_path": {"before": {"eV_against_the_top_on_the_structures_mesh": -1.19, "parting_Al1–N6_Å": 1.98, "bonded": "Al to 2 Al and 1 Cu; N to 1 Al; Cl to 1 Al"}, "top": {"eV_against_the_top_on_the_structures_mesh": 0.0, "parting_Al1–N6_Å": 4.53, "bonded": "Al to 2 Al and 2 Cu; N to 1 Al; Cl to 1 Al"}, "after": {"eV_against_the_top_on_the_structures_mesh": -0.37, "parting_Al1–N6_Å": 5.34, "bonded": "Al to 3 Al and 2 Cu; N to 1 Al; Cl to 1 Al (×2)"}}, "at_the_top": {"bonds_to_the_slab_Å": {"Al1–Cu(s)": [2.35, 2.84], "Al1–Al(s)": [2.79, 2.82], "N6–Al(s)": [1.85], "Cl11–Al(s)": [2.5]}, "own_bonds_Å": {"C2–N6": 1.44, "N6–C7": 1.44, "Al1–Cl11": 2.25, "Al1–Cl12": 2.14}, "bader_charge_e": -0.74, "bader_charges_e": {"Al1": 1.74, "C2": 0.34, "N6": -1.35, "C7": 0.35, "Cl11": -0.88, "Cl12": -0.82}, "work_function_eV": {"clean": 4.09, "with_it": 4.38}, "d_band_centre_of_the_bonded_atoms_when_clean_eV": -3.68, "largest_move_of_a_slab_atom_Å": 0.38, "wavenumbers_cm-1": "60i 43 46 75 81 89 93 105 147 189 197 206 250 283 290 377 497 515 947 1040 1053 1087 1155 1222 1364 1385 1395 1410 1425 1438 2585 2629 2905 2908 2984 2986", "structure_Å": "Al1 0.00 0.00 1.65; C2 3.18 3.46 2.53; H3 3.61 4.43 2.16; H4 2.12 3.44 2.26; H5 3.25 3.51 3.64; N6 3.88 2.31 2.01; C7 5.22 2.23 2.52; H8 5.88 3.07 2.14; H9 5.70 1.28 2.23; H10 5.25 2.31 3.62; Cl11 1.49 -1.55 2.34; Cl12 -1.63 0.08 3.03; Cu(s) -0.21 -0.60 -1.12; Al(s) -1.55 1.32 -0.30; Al(s) 2.06 -0.89 0.00; Cu(s) 0.93 1.39 0.00; Al(s) 3.43 1.58 0.37"}}, "notes": ["No barrier was sought between the gas and its adsorbed state."], "run_times": ["a search for a fragment's poses with the learned potential PET-MAD (127 atoms): 901 s on 16 vCPUs (AMD EPYC).", "a search for a step's saddles with the learned potential PET-MAD (127 atoms): 1,418 s on 16 vCPUs (Intel Xeon).", "rev-vdW-DF2 search for a saddle and its ends in our DFT code, with the learned potential PET-MAD choosing the steps, 2 runs (127 atoms): 846 to 981 s each on 16 vCPUs (AMD EPYC).", "rev-vdW-DF2 relaxation of a slab in our DFT code (115 atoms): 109 s on 16 vCPUs (Intel Xeon).", "rev-vdW-DF2 single point on a slab in our DFT code, with a search for lower electronic states, 3 runs (115 to 127 atoms): 61 to 1,267 s each on 16 vCPUs (Intel Xeon).", "r²SCAN+rVV10 single point on a slab in our DFT code, with a search for lower electronic states, 2 runs (115 to 127 atoms): 171 to 485 s each on 16 vCPUs (AMD EPYC, Intel Xeon).", "optB88-vdW single point on a slab in our DFT code, with a search for lower electronic states, 2 runs (115 to 127 atoms): 61 to 266 s each on 16 vCPUs (AMD EPYC, Intel Xeon).", "RPBE single point on a slab in our DFT code, with a search for lower electronic states, 2 runs (115 to 127 atoms): 43 to 123 s each on 16 vCPUs (AMD EPYC, Intel Xeon).", "searches for saddles and their ends with a learned potential, and not DFT (127 atoms): 32 s on one shared H100.", "rev-vdW-DF2 force constants of an adsorbate by finite differences in our DFT code, 2 runs (127 atoms): 999 to 1,527 s each on 16 vCPUs (Intel Xeon)."]}